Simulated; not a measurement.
{"formula": "Pd3P2S8", "space_group": "P-3m1", "property": "formation and cohesive energy", "units": {"formation energy": "eV per atom", "cohesive energy": "eV per atom"}, "notes": ["The measured volume is a single paper's, mostly at room temperature, and other papers' can differ from it by 1 or 2%.", "These energies are for 0 K, without zero-point motion, and without spin–orbit coupling unless their method names it.", "The starting structure is a measured one from the Crystallography Open Database, with 13 atoms in the primitive cell.", "A method without structure_from relaxed the crystal itself. Its time sums all of its runs on this crystal, with any search of magnetic orders. A method with structure_from starts from that ground state, whose runs its time leaves out, and so does one with relaxed_again_from, which then relaxes the crystal by its own method. Runs on elements and free atoms, which many crystals share, are mostly left out too. Machines differ, so like runs' times can differ severalfold. K-points are counted before symmetry."], "caution": "Some of these results are doubtful; see the notes after them.", "calculated": {"the local density approximation": [{"method": "LDA", "program": "our DFT code", "notes": ["Its PAW files were made for PBE, and in tests two programs' LDA formation energies typically differed by 0.01 eV per atom, and by 0.02 in oxides."], "values": {"formation energy": -0.345}, "volume_above_measured_percent": -4.0, "vCPU_hours": 0.062, "longest_run": "Our DFT code, LDA relaxation (13 atoms, 48 k-points, 8 steps): 15 s on 4 vCPUs (AMD EPYC)"}], "GGAs": [{"method": "BLYP", "program": "our DFT code", "caution": "Some of these results are doubtful; see the notes after them.", "values": {"formation energy": -0.349}, "volume_above_measured_percent": 146.5, "vCPU_hours": 0.22, "longest_run": "Our DFT code, BLYP relaxation, unconverged (13 atoms, 48 k-points, 30 steps): 69 s on 4 vCPUs (AMD EPYC)", "notes_on_the_results": {"notes": ["Its relaxation moved far from the starting structure, so its bonding may differ from the real crystal's.", "Its formation energy is from fcc Pd (space group Fm-3m, ferromagnetic in BLYP, unlike the real metal), black P (space group Cmce; measured enthalpies start from red P or else from white P, which lies higher) and orthorhombic S₈ (space group Fddd)."]}}, {"method": "PBE", "program": "VASP 6.6.1", "values": {"formation energy": -0.343}, "volume_above_measured_percent": 18.4, "notes_on_the_results": {"notes": ["Its formation energy is from fcc Pd (space group Fm-3m, ferromagnetic in PBE, unlike the real metal), black P (space group Cmce; measured enthalpies start from red P or else from white P, which lies higher) and orthorhombic S₈ (space group Fddd)."]}}, {"method": "PBE", "program": "our DFT code", "values": {"formation energy": -0.345}, "volume_above_measured_percent": 18.5, "vCPU_hours": 0.092, "longest_run": "Our DFT code, PBE relaxation (13 atoms, 48 k-points, 9 steps): 19 s on 4 vCPUs (AMD EPYC)"}, {"method": "PBEsol", "program": "our DFT code", "values": {"formation energy": -0.348}, "volume_above_measured_percent": 3.4, "vCPU_hours": 0.084, "longest_run": "Our DFT code, PBEsol single point (13 atoms, 48 k-points, spin-polarised): 10 s on 4 vCPUs (AMD EPYC)"}, {"method": "PBEsol", "program": "VASP 6.6.1", "values": {"formation energy": -0.347}, "volume_above_measured_percent": 3.4, "notes_on_the_results": {"notes": ["Its formation energy is from fcc Pd (space group Fm-3m, ferromagnetic in PBEsol, unlike the real metal), black P (space group Cmce; measured enthalpies start from red P or else from white P, which lies higher) and orthorhombic S₈ (space group Fddd)."]}}, {"method": "revPBE", "program": "our DFT code", "caution": "Some of these results are doubtful; see the notes after them.", "values": {"formation energy": -0.337}, "volume_above_measured_percent": 89.9, "vCPU_hours": 0.17, "longest_run": "Our DFT code, revPBE relaxation (13 atoms, 48 k-points, 19 steps): 51 s on 4 vCPUs (AMD EPYC)", "notes_on_the_results": {"notes": ["Its relaxation moved far from the starting structure, so its bonding may differ from the real crystal's.", "Its formation energy is from fcc Pd (space group Fm-3m, ferromagnetic in revPBE, unlike the real metal), black P (space group Cmce; measured enthalpies start from red P or else from white P, which lies higher) and orthorhombic S₈ (space group Fddd)."]}}, {"method": "RPBE", "program": "our DFT code", "caution": "Some of these results are doubtful; see the notes after them.", "values": {"formation energy": -0.338}, "volume_above_measured_percent": 76.6, "vCPU_hours": 0.12, "longest_run": "Our DFT code, RPBE relaxation (13 atoms, 48 k-points, 17 steps): 29 s on 4 vCPUs (AMD EPYC)", "notes_on_the_results": {"notes": ["Its relaxation moved far from the starting structure, so its bonding may differ from the real crystal's.", "Its formation energy is from fcc Pd (space group Fm-3m, ferromagnetic in RPBE, unlike the real metal), black P (space group Cmce; measured enthalpies start from red P or else from white P, which lies higher) and orthorhombic S₈ (space group Fddd)."]}}], "GGAs with dispersion forces": [{"method": "BEEF-vdW", "program": "VASP 6.6.1", "values": {"formation energy": -0.32}, "volume_above_measured_percent": 16.2, "notes_on_the_results": {"notes": ["Its formation energy is from fcc Pd (space group Fm-3m, ferromagnetic in BEEF-vdW, unlike the real metal), black P (space group Cmce; measured enthalpies start from red P or else from white P, which lies higher) and orthorhombic S₈ (space group Fddd)."]}}, {"method": "optB86b-vdW", "program": "VASP 6.6.1", "values": {"formation energy": -0.318}, "volume_above_measured_percent": 1.5, "notes_on_the_results": {"notes": ["Its formation energy is from fcc Pd (space group Fm-3m, ferromagnetic in optB86b-vdW, unlike the real metal), black P (space group Cmce; measured enthalpies start from red P or else from white P, which lies higher) and orthorhombic S₈ (space group Fddd)."]}}, {"method": "optB88-vdW", "program": "VASP 6.6.1", "values": {"formation energy": -0.321}, "volume_above_measured_percent": 3.9, "notes_on_the_results": {"notes": ["Its formation energy is from fcc Pd (space group Fm-3m, ferromagnetic in optB88-vdW, unlike the real metal), black P (space group Cmce; measured enthalpies start from red P or else from white P, which lies higher) and orthorhombic S₈ (space group Fddd)."]}}, {"method": "PBE+D3", "program": "our DFT code", "values": {"formation energy": -0.302}, "volume_above_measured_percent": -0.6, "vCPU_hours": 0.08, "longest_run": "Our DFT code, PBE+D3 relaxation (13 atoms, 48 k-points, 8 steps): 17 s on 4 vCPUs (AMD EPYC)"}, {"method": "rev-vdW-DF2", "program": "VASP 6.6.1", "values": {"formation energy": -0.322}, "volume_above_measured_percent": 2.1, "notes_on_the_results": {"notes": ["Its formation energy is from fcc Pd (space group Fm-3m, ferromagnetic in rev-vdW-DF2, unlike the real metal), black P (space group Cmce; measured enthalpies start from red P or else from white P, which lies higher) and orthorhombic S₈ (space group Fddd)."]}}, {"method": "revPBE+D3", "program": "our DFT code", "values": {"formation energy": -0.266}, "volume_above_measured_percent": -5.7, "vCPU_hours": 0.079, "longest_run": "Our DFT code, revPBE+D3 relaxation (13 atoms, 3×3×3 k-mesh, 8 steps): 13 s on 4 vCPUs (AMD EPYC)"}, {"method": "rVV10", "program": "VASP 6.6.1", "values": {"formation energy": -0.299}, "volume_above_measured_percent": 4.4, "notes_on_the_results": {"notes": ["Its formation energy is from fcc Pd (space group Fm-3m, ferromagnetic in rVV10, unlike the real metal), black P (space group Cmce; measured enthalpies start from red P or else from white P, which lies higher) and orthorhombic S₈ (space group Fddd)."]}}, {"method": "vdW-DF-cx", "program": "VASP 6.6.1", "values": {"formation energy": -0.317}, "volume_above_measured_percent": -0.2}, {"method": "vdW-DF2", "program": "VASP 6.6.1", "values": {"formation energy": -0.313}, "volume_above_measured_percent": 16.8, "notes_on_the_results": {"notes": ["Its formation energy is from fcc Pd (space group Fm-3m, ferromagnetic in vdW-DF2, unlike the real metal), black P (space group Cmce; measured enthalpies start from red P or else from white P, which lies higher) and orthorhombic S₈ (space group Fddd)."]}}, {"method": "vdW-DF3-opt2", "program": "VASP 6.6.1", "values": {"formation energy": -0.322}, "volume_above_measured_percent": 0.7, "notes_on_the_results": {"notes": ["Its formation energy is from fcc Pd (space group Fm-3m, ferromagnetic in vdW-DF3-opt2, unlike the real metal), black P (space group Cmce; measured enthalpies start from red P or else from white P, which lies higher) and orthorhombic S₈ (space group Fddd)."]}}], "meta-GGAs": [{"method": "LAK", "program": "VASP 6.6.1", "values": {"formation energy": -0.419}, "volume_above_measured_percent": 10.9, "notes_on_the_results": {"notes": ["Its formation energy is from fcc Pd (space group Fm-3m, ferromagnetic in LAK, unlike the real metal), black P (space group Cmce; measured enthalpies start from red P or else from white P, which lies higher) and orthorhombic S₈ (space group Fddd)."]}}, {"method": "MS2", "program": "VASP 6.6.1", "values": {"formation energy": -0.341}, "volume_above_measured_percent": 7.4, "notes_on_the_results": {"notes": ["Its formation energy is from fcc Pd (space group Fm-3m, ferromagnetic in MS2, unlike the real metal), black P (space group Cmce; measured enthalpies usually start from red P or else from white P, which lies higher) and orthorhombic S₈ (space group Fddd)."]}}, {"method": "OFR2", "program": "VASP 6.6.1", "notes": ["In our tests this functional took one or more elements, which it isn't run on, to energies that seem too low by over 0.1 eV per atom. A compound could do the same."], "values": {"formation energy": -0.346}, "volume_above_measured_percent": 2.6, "notes_on_the_results": {"notes": ["Its formation energy is from fcc Pd (space group Fm-3m, ferromagnetic in OFR2, unlike the real metal), black P (space group Cmce; measured enthalpies usually start from red P or else from white P, which lies higher) and orthorhombic S₈ (space group Fddd)."]}}, {"method": "revTPSS", "program": "VASP 6.6.1", "notes": ["In our tests this functional took one or more elements, which it isn't run on, to energies that seem too low by over 0.1 eV per atom. A compound could do the same."], "values": {"formation energy": -0.282}, "volume_above_measured_percent": 5.8, "notes_on_the_results": {"notes": ["Its formation energy is from fcc Pd (space group Fm-3m, ferromagnetic in revTPSS, unlike the real metal), black P (space group Cmce; measured enthalpies usually start from red P or else from white P, which lies higher) and orthorhombic S₈ (space group Fddd)."]}}, {"method": "r²SCAN", "program": "our DFT code", "values": {"formation energy": -0.399, "cohesive energy": 3.68}, "volume_above_measured_percent": 7.7, "vCPU_hours": 0.1, "longest_run": "Our DFT code, r²SCAN relaxation (13 atoms, 3×3×3 k-mesh, 7 steps): 14 s on 4 vCPUs (AMD EPYC)", "notes_on_the_results": {"notes": ["Its formation energy is from fcc Pd (space group Fm-3m, ferromagnetic in r²SCAN, unlike the real metal; the moments lower it by about 10 meV per atom), black P (space group Cmce; measured enthalpies usually start from red P or else from white P, which lies higher) and orthorhombic S₈ (space group Fddd)."]}}, {"method": "r²SCAN", "program": "VASP 6.6.1", "values": {"formation energy": -0.4, "cohesive energy": 3.67}, "volume_above_measured_percent": 7.7, "notes_on_the_results": {"notes": ["Its formation energy is from fcc Pd (space group Fm-3m, ferromagnetic in r²SCAN, unlike the real metal; the moments lower it by about 10 meV per atom), black P (space group Cmce; measured enthalpies start from red P or else from white P, which lies higher) and orthorhombic S₈ (space group Fddd)."]}}, {"method": "r²SCAN", "program": "ABINIT 10.8.3", "values": {"formation energy": -0.391}, "volume_above_measured_percent": 8.1, "notes_on_the_results": {"notes": ["Its formation energy is from fcc Pd (space group Fm-3m, ferromagnetic in r²SCAN, unlike the real metal; the moments lower it by about 10 meV per atom), black P (space group Cmce; measured enthalpies start from red P or else from white P, which lies higher) and orthorhombic S₈ (space group Fddd)."]}}, {"method": "r²SCAN+D3", "program": "our DFT code", "values": {"formation energy": -0.374}, "volume_above_measured_percent": 1.1, "vCPU_hours": 0.11, "longest_run": "Our DFT code, r²SCAN+D3 relaxation (13 atoms, 48 k-points, 8 steps): 22 s on 4 vCPUs (AMD EPYC)", "notes_on_the_results": {"notes": ["Its formation energy is from fcc Pd (space group Fm-3m, ferromagnetic in r²SCAN+D3, unlike the real metal; the moments lower it by about 10 meV per atom), black P (space group Cmce; measured enthalpies start from red P or else from white P, which lies higher) and orthorhombic S₈ (space group Fddd)."]}}, {"method": "r²SCAN+D4", "program": "our DFT code", "values": {"formation energy": -0.391}, "volume_above_measured_percent": 2.6, "vCPU_hours": 0.093, "longest_run": "Our DFT code, r²SCAN+D4 relaxation (13 atoms, 48 k-points, 7 steps): 19 s on 4 vCPUs (AMD EPYC)", "notes_on_the_results": {"notes": ["Its formation energy is from fcc Pd (space group Fm-3m, ferromagnetic in r²SCAN+D4, unlike the real metal; the moments lower it by about 10 meV per atom), black P (space group Cmce; measured enthalpies start from red P or else from white P, which lies higher) and orthorhombic S₈ (space group Fddd)."]}}, {"method": "r²SCAN+rVV10", "program": "our DFT code", "values": {"formation energy": -0.377, "cohesive energy": 3.84}, "volume_above_measured_percent": 1.4, "vCPU_hours": 0.13, "longest_run": "Our DFT code, r²SCAN+rVV10 single point (13 atoms, 48 k-points, spin-polarised): 9 s on 4 vCPUs (AMD EPYC)", "notes_on_the_results": {"notes": ["Its formation energy is from fcc Pd (space group Fm-3m, ferromagnetic in r²SCAN+rVV10, unlike the real metal; the moments lower it by about 10 meV per atom), black P (space group Cmce; measured enthalpies usually start from red P or else from white P, which lies higher) and orthorhombic S₈ (space group Fddd)."]}}, {"method": "r²SCAN-L", "program": "VASP 6.6.1", "notes": ["In our tests this functional took one or more elements, which it isn't run on, to energies that seem too low by over 0.1 eV per atom. A compound could do the same."], "values": {"formation energy": -0.371}, "volume_above_measured_percent": 7.9, "notes_on_the_results": {"notes": ["Its formation energy is from fcc Pd (space group Fm-3m, ferromagnetic in r²SCAN-L, unlike the real metal), black P (space group Cmce; measured enthalpies usually start from red P or else from white P, which lies higher) and orthorhombic S₈ (space group Fddd)."]}}, {"method": "SCAN", "program": "VASP 6.6.1", "values": {"formation energy": -0.409}, "volume_above_measured_percent": 6.0, "notes_on_the_results": {"notes": ["Its formation energy is from fcc Pd (space group Fm-3m, ferromagnetic in SCAN, unlike the real metal), black P (space group Cmce; measured enthalpies start from red P or else from white P, which lies higher) and orthorhombic S₈ (space group Fddd)."]}}], "hybrid functionals": [{"method": "B3LYP", "program": "our DFT code", "caution": "Some of these results are doubtful; see the notes after them.", "values": {"formation energy": -0.431}, "volume_above_measured_percent": 31.2, "vCPU_hours": 0.54, "longest_run": "Our DFT code, B3LYP relaxation (13 atoms, 18 k-points, 13 steps): 56 s on 16 vCPUs (AMD EPYC)", "notes_on_the_results": {"notes": ["Its formation energy is from fcc Pd (space group Fm-3m, ferromagnetic in the lowest state that our search found in B3LYP, unlike the real metal), black P (space group Cmce; measured enthalpies start from red P or else from white P, which lies higher) and orthorhombic S₈ (space group Fddd)."]}}, {"method": "HSE06", "program": "our DFT code", "values": {"formation energy": -0.445}, "volume_above_measured_percent": 14.5, "vCPU_hours": 0.31, "longest_run": "Our DFT code, HSE06 relaxation (13 atoms, 18 k-points, 8 steps): 31 s on 16 vCPUs (AMD EPYC)", "notes_on_the_results": {"notes": ["Its formation energy is from fcc Pd (space group Fm-3m, ferromagnetic in the lowest state that our search found in HSE06, unlike the real metal; the moments lower it by about 50 meV per atom), black P (space group Cmce; measured enthalpies usually start from red P or else from white P, which lies higher) and orthorhombic S₈ (space group Fddd)."]}}, {"method": "HSE06", "program": "VASP 6.6.1", "values": {"formation energy": -0.438}, "volume_above_measured_percent": 15.9, "notes_on_the_results": {"notes": ["Its formation energy is from fcc Pd (space group Fm-3m, ferromagnetic in the lowest state that our search found in HSE06, unlike the real metal; the moments lower it by about 50 meV per atom), black P (space group Cmce; measured enthalpies start from red P or else from white P, which lies higher) and orthorhombic S₈ (space group Fddd)."]}}, {"method": "HSE06+D3", "program": "our DFT code", "values": {"formation energy": -0.375}, "volume_above_measured_percent": -3.3, "vCPU_hours": 0.35, "longest_run": "Our DFT code, HSE06+D3 relaxation (13 atoms, 18 k-points, 6 steps): 29 s on 16 vCPUs (AMD EPYC)", "notes_on_the_results": {"notes": ["Its formation energy is from fcc Pd (space group Fm-3m, ferromagnetic in the lowest state that our search found in HSE06+D3, unlike the real metal; the moments lower it by about 50 meV per atom), black P (space group Cmce; measured enthalpies start from red P or else from white P, which lies higher) and orthorhombic S₈ (space group Fddd)."]}}, {"method": "HSEsol", "program": "our DFT code", "values": {"formation energy": -0.449}, "volume_above_measured_percent": 4.6, "vCPU_hours": 0.59, "longest_run": "Our DFT code, HSEsol relaxation (13 atoms, 18 k-points, 6 steps): 76 s on 16 vCPUs (AMD EPYC)", "notes_on_the_results": {"notes": ["Its formation energy is from fcc Pd (space group Fm-3m, ferromagnetic in the lowest state that our search found in HSEsol, unlike the real metal), black P (space group Cmce; measured enthalpies start from red P or else from white P, which lies higher) and orthorhombic S₈ (space group Fddd)."]}}, {"method": "PBE0", "program": "our DFT code", "values": {"formation energy": -0.455}, "volume_above_measured_percent": 13.9, "vCPU_hours": 0.36, "longest_run": "Our DFT code, PBE0 relaxation (13 atoms, 18 k-points, 8 steps): 33 s on 16 vCPUs (AMD EPYC)", "notes_on_the_results": {"notes": ["Its formation energy is from fcc Pd (space group Fm-3m, ferromagnetic in the lowest state that our search found in PBE0, unlike the real metal), black P (space group Cmce; measured enthalpies start from red P or else from white P, which lies higher) and orthorhombic S₈ (space group Fddd)."]}}, {"method": "r²SCAN0", "program": "our DFT code", "values": {"formation energy": -0.491}, "volume_above_measured_percent": 7.2, "vCPU_hours": 0.27, "longest_run": "Our DFT code, r²SCAN0 relaxation (13 atoms, 18 k-points, 5 steps): 23 s on 16 vCPUs (AMD EPYC)", "notes_on_the_results": {"notes": ["Its formation energy is from fcc Pd (space group Fm-3m, ferromagnetic in the lowest state that our search found in r²SCAN0, unlike the real metal), black P (space group Cmce; measured enthalpies start from red P or else from white P, which lies higher) and orthorhombic S₈ (space group Fddd)."]}}, {"method": "r²SCANh", "program": "our DFT code", "values": {"formation energy": -0.436}, "volume_above_measured_percent": 7.5, "vCPU_hours": 0.31, "longest_run": "Our DFT code, r²SCANh relaxation (13 atoms, 18 k-points, 5 steps): 31 s on 16 vCPUs (AMD EPYC)", "notes_on_the_results": {"notes": ["Its formation energy is from fcc Pd (space group Fm-3m, ferromagnetic in the lowest state that our search found in r²SCANh, unlike the real metal), black P (space group Cmce; measured enthalpies start from red P or else from white P, which lies higher) and orthorhombic S₈ (space group Fddd)."]}}]}, "without_a_value": [{"methods": ["AM05 in VASP"], "why": "It ran, and gave no value of this that we count. Its report says: Elemental S couldn't be calculated in AM05, so there is no formation energy."}], "notes_on_the_results": {"notes_on_several_methods": [{"methods": ["BLYP", "revPBE", "RPBE", "B3LYP"], "note": "Its layers, chains or molecules are all but unbound in this functional, so its volume probably depends on where the relaxation stopped."}]}}